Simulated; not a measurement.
{"formula": "Ni3Pd3Pt2", "space_group": "Immm", "property": "electric field gradients and quadrupole couplings", "method": {"name": "r²SCAN", "program": "our DFT code", "known_error": "These runs use our DFT code's usual PAW data, as the ground state did."}, "notes": ["The gradients are for atoms at rest. Vzz is the tensor's principal value of largest size. A coupling is the size of eQVzz/h, for the isotope's tabulated quadrupole moment Q (Stone, IAEA, INDC(NDS)-0833, 2021). A site's number counts its element's sites in the structure's order.", "Spin–orbit coupling is left out, which can move the gradients at and beside Pt. In our tests it moved some heavy elements' by next to nothing, and Bi's in Bi₂Se₃ by over half.", "We haven't compared a gradient at Pt with measurement, so the known error doesn't cover it.", "The gradients are those of the magnetic state, whose order, uneven filling of the orbitals or slight distortion can give a site a gradient or an asymmetry that the structure's symmetry forbids. Where it makes a site's atoms differ, the largest is given. An NQR line leaves out the hyperfine field of that order, which would split it.", "The remaining notes are on the crystal's structure and ground state.", "r²SCAN can give a metal moments that are too large, or that the real one lacks, and can choose the wrong order."], "caution": "Some of these results are doubtful; see the notes after them.", "values": {"sites": {"Ni1": {"Vzz_1e21_V_per_m2": 3.8, "asymmetry": 0.44, "isotope": "61Ni", "quadrupole_coupling_size_MHz": 14.9, "highest_NQR_line_MHz": 7.67}, "Ni2": {"Vzz_1e21_V_per_m2": -3.73, "asymmetry": 0.24, "isotope": "61Ni", "quadrupole_coupling_size_MHz": 14.6, "highest_NQR_line_MHz": 7.38}, "Pd1": {"Vzz_1e21_V_per_m2": 2.39, "asymmetry": 0.28, "isotope": "105Pd", "quadrupole_coupling_size_MHz": 38.2, "highest_NQR_line_MHz": 11.3}, "Pd2": {"Vzz_1e21_V_per_m2": -1.13, "asymmetry": 0.91, "isotope": "105Pd", "quadrupole_coupling_size_MHz": 18.0, "highest_NQR_line_MHz": 4.83}, "Pt": {"Vzz_1e21_V_per_m2": 3.21, "asymmetry": 0.41, "Vzz_axis": "along c"}}}, "structure": {"cell": {"a": 3.708, "b": 3.859, "c": 15.228}, "sites": [["Ni", "2a", 0, 0, 0], ["Ni", "4j", 0.5, 0, 0.376], ["Pd", "2c", 0.5, 0.5, 0], ["Pd", "4j", 0.5, 0, 0.1197], ["Pt", "4i", 0, 0, 0.2523]], "relaxed_in": "r²SCAN", "starting_structure": "a calculated one from the Alexandria database"}, "ground_state": {"method": "r²SCAN", "program": "our DFT code", "energy_above_hull_meV_per_atom": 68, "magnetic_order": "ferromagnetic"}, "notes_on_the_results": {"notes": ["By Löwdin's projections in our DFT code, Pt's d orbitals hold 9.01 electrons, and dxy + dx²−y² − (dxz + dyz)/2 − dz² is −0.08, with z along the axis of Vzz. These counts move charge from anions to cations, so they compare only between sites with like neighbours, and to about 0.03 electron. A positive imbalance makes Vzz more positive, but uneven p orbitals, which aren't counted, often outweigh it.", "The gradient at Pd1, Pd2 and Pt is what is left of large parts that cancel. In our repeats of gradients over 0.3 × 10²¹ V/m² that passed our other checks, our DFT code's and VASP's sizes differed by over a quarter at 3 of 36 sites of Pd.", "The gradient at Ni1 and Ni2 is less sure than the known error says. In our repeats of gradients over 0.3 × 10²¹ V/m² that passed our other checks, our DFT code's and VASP's sizes differed by over a quarter at 17 of 48 sites of Ni, against 4% of the sites of most other elements.", "At Ni1, Ni2, Pd1 and Pd2, a coarser mesh of k-points may change the gradient by up to a quarter, or by 0.04 × 10²¹ V/m² where it is small.", "Where the asymmetry is near 1, Vzz's sign and axis say little."]}, "run_times": {"this_property": ["Our DFT code, r²SCAN single point with electric field gradients (8 atoms, 3,888 k-points, spin-polarised): 2.4 min on 16 vCPUs (Intel Xeon).", "Our DFT code, r²SCAN single point with electric field gradients on a coarser k-mesh as a check (8 atoms, 1,728 k-points, spin-polarised): 65 s on 16 vCPUs (Intel Xeon).", "Our DFT code, r²SCAN single point (8 atoms, 784 k-points, spin-polarised): 57 s on 16 vCPUs (AMD EPYC).", "Together these used 71 vCPU-minutes."]}}